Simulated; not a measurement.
{"formula": "Zr3NbPd2", "space_group": "P4/mmm", "property": "relaxed structure and formation energy", "method": {"name": "r²SCAN", "program": "dft", "known_error": "On alloys and other crystals with few anions or none in our tests, it missed measured formation enthalpies by 0.05 eV per atom and volumes by 1.5% on average. Its competing phases and elements may have used any of our builds. Put on one zero, their energies agreed within 0.13 meV per atom in nine of ten, but about one magnetic run in fifty ended in another state."}, "notes": ["DFT took every step of the relaxation. No distortion of lower symmetry was looked for, except any that an order of spins or orbitals brings, so the crystal may be unstable against one.", "The hull is built from a list of measured and predicted phases of these elements, in the same method. Most of those were relaxed by a learned potential and then loosely by DFT, which in a few left the potential's cell as it was.", "In our tests the cohesive energies of 22 transition metals missed by 0.4 eV per atom on average, and a compound carries its elements' errors in proportion.", "The states at the Fermi level are averaged over about 0.1 eV.", "A label such as Zr1 counts that element's sites, in the structure's order.", "The formation energy is relative to ω-Zr (lower in r²SCAN than its usual form), bcc Nb and fcc Pd (ferromagnetic in r²SCAN, unlike the real metal; the moments lower that metal by about 10 meV per Pd atom).", "Our list of phases has no other structure of this formula, so none was compared."], "caution": "Some of these results are doubtful; see the notes after them.", "structure": {"cell": {"a": 3.262, "c": 10.81}, "sites": [["Zr", "1a", 0, 0, 0], ["Zr", "2g", 0, 0, 0.3283], ["Nb", "1d", 0.5, 0.5, 0.5], ["Pd", "2h", 0.5, 0.5, 0.1722]], "relaxed_in": "r²SCAN", "before_relaxation": {"source": "a calculated one from the Alexandria database", "space_group": "P4/mmm", "cell": {"a": 3.295, "c": 10.721}, "sites": [["Zr", "1a", 0, 0, 0], ["Zr", "2g", 0, 0, 0.3323], ["Nb", "1d", 0.5, 0.5, 0.5], ["Pd", "2h", 0.5, 0.5, 0.1702]]}}, "values": {"formation_energy_eV_per_atom": -0.392, "energy_above_hull_meV_per_atom": 83, "cohesive_energy_eV_per_atom": 5.68, "band_gap_eV": 0.0, "states_at_fermi_level_per_eV_per_atom": 0.9, "unenhanced_sommerfeld_coefficient_mJ_per_K2_per_mol_of_atoms": 2.13, "density_g_per_cm3": 8.36, "volume_Å3_per_atom": 19.17, "magnetic_order": "ferromagnetic", "kind_of_order_is_decided_in_this_method": false, "net_moment_μB_per_formula_unit": 0.44, "dimensions_of_bonding": 3, "is_polar": false, "nearest_neighbours_Å": {"Zr–Pd": 2.86, "Zr–Nb": 2.96}, "neighbours": {"Zr1": "8 Pd at 2.96 Å and 6 Zr (4 at 3.26 and 2 at 3.55 Å)", "Zr2": "4 Pd at 2.86 Å, 4 Nb at 2.96 Å and 6 Zr (4 at 3.26, 1 at 3.55 and 1 at 3.71 Å)", "Nb": "8 Zr at 2.96 Å and 4 Nb at 3.26 Å", "Pd": "8 Zr (4 at 2.86 and 4 at 2.96 Å) and 4 Pd at 3.26 Å"}, "shortest_distances_of_other_pairs_Å": {"Nb–Pd": 3.54}, "lowest_mixture_of_other_formulas": [{"formula": "Zr2Nb2Pd", "space_group": "I4/mmm", "share_of_atoms": 0.417, "formation_energy_eV_per_atom": -0.303, "structure_is_by_analogy": true}, {"formula": "ZrPd", "space_group": "Cmcm", "share_of_atoms": 0.333, "formation_energy_eV_per_atom": -0.68, "structure_is_from": "the Materials Project"}, {"formula": "Zr2Pd", "space_group": "I4/mmm", "share_of_atoms": 0.25, "formation_energy_eV_per_atom": -0.49, "structure_is_from": "the Materials Project"}], "energy_above_that_mixture_meV_per_atom": 83}, "notes_on_the_results": {"notes": ["The magnetic order is undecided, since the lowest states are too close to rank with confidence. DFT often gives a metal weak moments that the real one lacks, so this one's may not be real."]}, "run_times": {"relaxation_and_ground_state": ["The learned potential PET-MAD, first guess at the structure, which DFT may not use (6 atoms): 12 s on 4 vCPUs (AMD EPYC).", "r²SCAN single point, 29 runs: from 7 s (6 atoms, 288 k-points, spin-polarised, light settings) to 60 s (12 atoms, 144 k-points, spin-polarised, light settings) on 4 vCPUs, summing to 10 min.", "r²SCAN single point, 2 runs (spin-polarised): 22 s (12 atoms, 484 k-points) and 31 s (24 atoms, 81 k-points, light settings) on 16 vCPUs (AMD EPYC).", "r²SCAN relaxation, 2 runs (6 atoms): 13 s (324 k-points, 6 steps) and 17 s (128 k-points, spin-polarised, 5 steps) on 4 vCPUs (AMD EPYC).", "r²SCAN relaxation (6 atoms, 324 k-points, spin-polarised, 5 steps): 16 s on 16 vCPUs (AMD EPYC).", "r²SCAN single point with band energies (6 atoms, 968 k-points, bands at 198 k-points, spin-polarised): 9 s on 16 vCPUs (AMD EPYC).", "Together these used 64 vCPU-minutes."]}}